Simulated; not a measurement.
{"formula": "V6Si5", "space_group": "Ibam", "property": "Bader charges", "method": {"name": "r²SCAN, with Bader's analysis of the density", "program": "our DFT code", "known_error": "In our tests on over 100 crystals, our DFT code's and VASP's mean charges of an element differed by 0.01 e in the median, and by about 0.3 e at most, in perchlorates, where our DFT code's match a calculation with all the electrons."}, "notes": ["Sites are numbered by element in the order of the structure's list, and are given only where an element's atoms differ by 0.05 e or more.", "A Bader charge is not an oxidation state: in a salt it's usually smaller, and in an alloy it also counts how the atoms share the space.", "Our own script averages the atoms' charges, and gives any maximum of the density on a bond between two like atoms of a non-metal or metalloid to those atoms.", "Electrons between the atoms, as in an electride, count as an atom's unless the density has a maximum there.", "The remaining notes are on the crystal's structure and ground state.", "r²SCAN can give a metal moments that are too large, or that the real one lacks, and can choose the wrong order."], "values": {"mean_charges_e": {"V": 0.85, "Si": -1.02}, "charges_of_unlike_sites_e": {"V1": 0.76, "V2": 0.97, "V3": 0.81, "Si1": -0.99, "Si2": -0.83, "Si3": -1.22}, "mean_basin_volumes_Å3": {"V": 10.3, "Si": 16.1}}, "structure": {"cell": {"a": 7.461, "b": 15.864, "c": 4.806}, "sites": [["V", "8g", 0, 0.3107, 0.25], ["V", "8j", 0.1161, 0.1429, 0], ["V", "8j", 0.2466, 0.4349, 0], ["Si", "4a", 0, 0, 0.25], ["Si", "8j", 0.0898, 0.5635, 0], ["Si", "8j", 0.2013, 0.7862, 0]], "relaxed_in": "r²SCAN", "starting_structure": "a measured one from the Crystallography Open Database"}, "ground_state": {"method": "r²SCAN", "program": "our DFT code", "energy_above_hull_meV_per_atom": 6, "magnetic_order": "ferrimagnetic"}, "run_times": {"this_property": ["Our DFT code, r²SCAN single point with Bader charges (22 atoms, 320 k-points, spin-polarised): 2.2 min on 16 vCPUs (AMD EPYC)."]}}